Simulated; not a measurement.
{"formula": "Cr4SnSe8", "space_group": "R-3m", "property": "magnetic moments under pressure", "method": {"name": "r²SCAN, from cells of slightly less and more volume with the shape and atoms relaxed, at 0 K", "program": "dft", "known_error": "In our tests of r²SCAN on three strongly magnetic metals, the net moment's fall with pressure was within 12% of the measured one in two of them, but three times too small in YFe₂, and in 29 crystals whose d ln m/d ln V was 1 or more, another meta-GGA found no magnetic order in half, and typically differed by a factor of two in the rest."}, "notes": ["The values leave out spin–orbit coupling.", "The remaining notes are on the crystal's structure and ground state.", "Without a U, r²SCAN can turn an insulating sulfide or selenide with moments into a metal, as r²SCAN did GaV₄S₈ in our tests, though most such metals had no gap in HSE06 either.", "r²SCAN can give a metal moments that are too large, or that the real one lacks, and can choose the wrong order."], "caution": "The crystal's structure or ground state is in some doubt; see the notes after the results.", "structure": {"cell": {"a": 7.252, "c": 19.818}, "sites": [["Cr", "3a", 0, 0, 0], ["Cr", "9e", 0.5, 0, 0], ["Sn", "3b", 0, 0, 0.5], ["Se", "6c", 0, 0, 0.2606], ["Se", "18h", 0.166, 0.834, 0.5949]], "relaxed_in": "r²SCAN", "starting_structure": "a calculated one from the Alexandria database"}, "values": {"log_moment_slope_with_log_volume": 0.23, "hydrostatic_bulk_modulus_GPa": 38.9}, "ground_state": {"method": "r²SCAN", "program": "dft", "energy_above_hull_meV_per_atom": 63, "magnetic_order": "antiferromagnetic", "kind_of_order_is_decided_in_this_method": false}, "notes_on_the_results": {"notes": ["With 2% less and more volume (steps of 0.02 in ln V), and the shape and atoms relaxed, in the same magnetic order, the pressure changes by +0.83 and −0.72 GPa, which is a bulk modulus of 38.9 GPa. Each 1% of volume changes a by 0.18% and c by 0.64%.", "The integral of the spin density's size, which is 1.14 μB per atom, changes by −0.47% when squeezed and by +0.46% when stretched, so d ln m/d ln V is 0.23.", "The remaining notes are on the crystal's structure and ground state.", "The magnetic order is undecided, since the lowest states are too close to rank with confidence."]}, "run_times": {"this_property": ["r²SCAN relaxation in a fixed cell, 5 runs (26 atoms, 196 k-points, spin-polarised): from 34 s (1 step) to 79 s (3 steps) on 16 vCPUs, summing to 4.3 min."]}}